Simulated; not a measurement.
{"material": "amorphous SiO₂/largely crystalline HfO₂ with an oxide layer of 50% Ge and 50% Ho", "family": "dipole layers between amorphous silica and largely crystalline hafnia", "design": {"dopant": "Ho", "codopant": "Ge", "share": 50}, "added_cations_1e14_per_cm2": {"Ge": 3.63, "Ho": 3.63}, "method": "Learned potentials made this structure. NEP89 quenched the two films, and PET-MAD relaxed them, and then, with every mass set to 25 u, melted the middle of the stack at 5000 K, held it at 3200 K for 4.5 ps, cooled it to 1400 K in 9 ps and then to 100 K, and relaxed it. r²SCAN in our DFT code at 500 eV (PAW, Γ point, dipole correction) then relaxed it for up to 12 steps, towards 0.12 eV/Å. Atoms tagged 0 stayed where the potentials put them, and those tagged 2 moved as one body. The undoped stacks' and crystalline oxides' values were calculated beforehand in our DFT code, with the same PAW files. A threshold shift is the vacuum step of a blank, which is the same stack with a layer of HfO₂, less this stack's. The learned potential is poor for open 4f shells, so it melted Y in place of Ho, and only the DFT relaxation tells the two apart. There Ho is trivalent, with its 4f electrons held in the core, so their levels are left out of the gap.", "check_against_measurements": "This method missed its check: for six elements, differences between mean shifts were 0.32 V off, where 0.25 was allowed and predicting no change gives 0.44. That supports a large change's direction, and not its size. The other quantities are unchecked. No measured shift was compared for Ge. No measured shift was compared for Ho.", "limits": "There is no silicon channel, gate metal or fixed charge, and the layer was put at the interface by hand. The potentials have no explicit long-range electrostatics. PET-MAD's energies favour large dipoles more than r²SCAN's do, so it probably exaggerates differences between layers. The slab's free faces can set its gap. The melt's height is fixed by an assumed volume for each oxide, which the added thickness mostly repeats.", "note": "This is one small glass. Its step scatters from glass to glass by 0.6 to 1.2 V, depending on the layer, so only the mean of many is a prediction. A state's shares are as our DFT code divides it among the atoms, and another division would give other shares.", "caution": "Some of these results are doubtful; see the notes after them.", "zero_of_the_shifts": "The blank only adds HfO₂ to HfO₂, which should shift nothing, yet its vacuum step lies 0.26 ± 0.05 V from that of the stack with no layer, for an unknown cause. So the zero of these shifts is unsure by about that much, and those from the blank were mostly more negative than the measured ones. This layer's mean shift is negative from the blank and positive from the stack with no layer, so the calculation doesn't show which way it moves a threshold.", "threshold_shift_of_all_cells_V": {"mean": -0.225, "standard_error": 0.069, "cells": 126, "mean_from_the_stack_with_no_layer": 0.033}, "r2SCAN": {"vacuum_step_hafnia_less_silica_eV": -1.098, "slab_gap_eV": 4.1, "highest_filled_state_shares": {"O": 0.94, "Si": 0.0, "Hf": 0.04, "Ho": 0.0, "Ge": 0.01}, "lowest_empty_state_shares": {"O": 0.58, "Si": 0.01, "Hf": 0.12, "Ho": 0.02, "Ge": 0.27}, "threshold_shift_V": -0.577, "largest_force_left_eV_per_angstrom": 0.157, "dopants": {"Ge": {"effective_coordination_number": 4.35, "oxygen_bond_angstrom": 1.797, "share_of_its_oxygens_on_Si": 0.2, "share_of_its_oxygens_on_Hf": 0.67}, "Ho": {"effective_coordination_number": 5.58, "oxygen_bond_angstrom": 2.252, "share_of_its_oxygens_on_Si": 0.33, "share_of_its_oxygens_on_Hf": 0.67}}, "Si_O_Si_bridges": 44, "oxygens_on_one_Si": 8, "O_O_bonds": 0}, "structure_from_the_learned_potentials": {"cell_angstrom": [10.5, 10.5, 29.0], "elements": "O O O Si O O O Si Si Si O O O O Si O O O O O O O O O O Si Si O O O Si Si O Si O O Si O O O Si Si Si O Si O O Si O O O O O O O O Si O Si O O Si Si O Si O Si Si O Si O O O Hf O O Hf O O Hf O O O Hf O O Hf Hf Hf O O Hf Hf O O O Hf Hf O O O O O O O Hf O Hf Hf Hf O O O O O O O Hf O O Hf O O Hf O Hf O O O Hf Hf O Hf O O O O O O O O Hf Hf O Ho Ho O O O O O O O Ho O Ge Ge Ge O O O Ge O O Ho O", "tags": "1001110110101101100000101001101011100010000010100111001000101100001101112212211111121222211122112122221221111212122211112211211111112121122221211111111111111111111111", "positions_angstrom": [[7.992, 9.891, 12.044], [8.244, 7.063, 5.157], [1.873, 1.411, 6.976], [2.184, 4.541, 10.659], [8.37, 6.502, 12.364], [2.229, 6.068, 10.129], [1.326, 9.439, 7.246], [7.31, 6.208, 11.119], [10.303, 2.91, 9.554], [7.905, 9.722, 8.453], [7.377, 2.099, 12.0], [9.821, 8.393, 6.436], [6.484, 7.644, 11.192], [9.377, 1.118, 13.292], [4.308, 3.884, 6.366], [0.663, 10.338, 11.645], [5.916, 2.957, 9.979], [9.495, 9.501, 8.782], [7.973, 9.884, 5.242], [5.726, 4.216, 5.642], [7.394, 2.097, 5.51], [3.8, 10.243, 7.471], [10.106, 2.04, 10.91], [7.485, 3.846, 7.559], [7.672, 6.001, 9.519], [7.238, 3.66, 5.946], [0.405, 1.994, 6.726], [1.257, 3.582, 9.745], [9.2, 6.796, 15.25], [1.698, 5.361, 7.712], [4.342, 10.281, 13.011], [2.68, 9.256, 8.093], [3.668, 3.965, 10.483], [2.117, 9.752, 11.236], [6.627, 4.821, 11.596], [7.784, 0.582, 7.572], [1.443, 4.853, 6.182], [3.001, 4.612, 5.671], [1.826, 4.419, 12.236], [8.394, 4.509, 5.168], [8.338, 4.94, 8.417], [3.43, 1.327, 7.366], [1.965, 6.646, 8.652], [0.536, 7.417, 8.709], [6.73, 9.254, 11.23], [4.382, 4.26, 7.97], [9.222, 4.09, 9.481], [0.031, 8.687, 7.838], [7.431, 8.528, 7.414], [2.362, 9.67, 9.647], [3.145, 0.29, 11.981], [5.53, 10.092, 11.93], [0.649, 3.451, 6.089], [0.347, 5.81, 5.379], [6.92, 9.75, 9.702], [4.195, 2.248, 6.279], [9.213, 5.822, 5.694], [9.158, 5.789, 7.321], [6.251, 3.224, 11.577], [9.852, 1.128, 5.846], [0.467, 7.054, 13.359], [0.141, 1.256, 12.23], [8.248, 0.815, 6.018], [3.086, 7.684, 8.033], [8.273, 8.459, 5.999], [10.147, 2.132, 8.121], [2.748, 7.986, 13.454], [4.494, 3.281, 9.284], [3.798, 1.894, 8.838], [7.815, 0.796, 12.872], [2.381, 8.294, 11.894], [3.056, 6.484, 13.963], [9.237, 0.942, 21.567], [5.314, 9.779, 22.268], [8.18, 2.221, 15.695], [4.04, 2.636, 23.465], [5.513, 6.1, 21.955], [7.825, 0.119, 17.315], [9.574, 5.723, 19.704], [3.147, 4.851, 19.483], [7.699, 4.7, 14.377], [8.28, 4.805, 17.42], [10.442, 4.317, 15.108], [2.933, 7.662, 23.212], [4.368, 7.594, 16.257], [1.145, 4.312, 21.772], [5.407, 2.566, 21.925], [7.867, 0.9, 23.103], [0.476, 6.308, 21.755], [5.687, 9.845, 16.19], [4.088, 0.755, 14.279], [9.856, 9.711, 17.405], [2.693, 4.315, 23.074], [3.494, 9.617, 23.66], [9.048, 3.746, 21.316], [7.182, 6.916, 20.811], [0.075, 2.51, 22.032], [4.333, 2.255, 17.875], [6.112, 8.048, 22.757], [6.962, 5.887, 23.452], [3.899, 4.219, 21.429], [6.427, 4.285, 21.548], [0.032, 1.169, 17.311], [8.827, 9.42, 23.065], [1.239, 8.257, 22.302], [10.152, 5.55, 16.809], [2.837, 2.722, 19.272], [7.266, 0.529, 19.397], [9.362, 3.718, 19.26], [8.088, 7.521, 22.626], [0.842, 9.994, 19.664], [9.236, 2.569, 23.584], [9.584, 7.827, 21.086], [1.562, 2.645, 23.637], [1.663, 6.071, 23.516], [1.217, 0.653, 22.096], [4.247, 4.229, 17.759], [8.502, 7.361, 19.325], [5.566, 5.225, 15.842], [2.741, 4.164, 15.037], [10.324, 9.75, 21.503], [3.967, 7.689, 21.553], [5.786, 2.194, 16.346], [1.431, 1.242, 18.76], [6.251, 10.456, 23.843], [7.043, 3.968, 16.07], [6.044, 9.352, 20.273], [5.465, 1.296, 19.092], [0.266, 2.369, 19.93], [3.689, 5.604, 16.184], [1.306, 5.337, 13.964], [4.813, 6.02, 19.826], [7.999, 4.213, 22.95], [0.329, 4.044, 17.839], [6.53, 0.838, 21.538], [1.869, 6.279, 20.278], [1.336, 9.346, 17.147], [6.761, 2.652, 23.433], [9.392, 5.945, 22.962], [3.917, 0.84, 21.589], [4.118, 5.928, 23.474], [5.139, 7.926, 19.295], [2.792, 1.036, 23.236], [3.667, 8.876, 18.514], [10.259, 2.158, 15.295], [1.747, 7.923, 18.757], [1.823, 8.872, 14.517], [9.759, 9.34, 15.436], [5.059, 3.002, 12.6], [8.743, 9.467, 19.331], [4.155, 8.808, 13.682], [6.768, 7.609, 14.64], [6.69, 7.693, 17.859], [3.298, 9.683, 16.136], [6.954, 0.473, 14.195], [6.914, 0.82, 15.934], [6.055, 8.087, 16.166], [0.217, 7.952, 14.882], [7.978, 2.317, 19.125], [1.138, 6.62, 15.828], [2.884, 1.112, 17.182], [7.951, 6.39, 14.079], [1.119, 1.96, 13.319], [2.665, 6.101, 17.886], [3.256, 2.648, 13.495], [9.944, 7.558, 17.832]]}, "structure_after_r2SCAN": {"cell_angstrom": [10.5, 10.5, 29.0], "elements": "O O O Si O O O Si Si Si O O O O Si O O O O O O O O O O Si Si O O O Si Si O Si O O Si O O O Si Si Si O Si O O Si O O O O O O O O Si O Si O O Si Si O Si O Si Si O Si O O O Hf O O Hf O O Hf O O O Hf O O Hf Hf Hf O O Hf Hf O O O Hf Hf O O O O O O O Hf O Hf Hf Hf O O O O O O O Hf O O Hf O O Hf O Hf O O O Hf Hf O Hf O O O O O O O O Hf Hf O Ho Ho O O O O O O O Ho O Ge Ge Ge O O O Ge O O Ho O", "tags": "1001110110101101100000101001101011100010000010100111001000101100001101112212211111121222211122112122221221111212122211112211211111112121122221211111111111111111111111", "positions_angstrom": [[8.008, 9.857, 11.894], [8.244, 7.063, 5.157], [1.873, 1.411, 6.976], [2.219, 4.499, 10.582], [8.414, 6.504, 12.147], [2.246, 6.044, 10.112], [1.326, 9.439, 7.246], [7.26, 6.2, 11.015], [10.33, 2.921, 9.535], [7.905, 9.722, 8.453], [7.45, 2.095, 11.87], [9.821, 8.393, 6.436], [6.424, 7.621, 11.116], [9.39, 1.066, 13.21], [4.308, 3.884, 6.366], [0.682, 10.296, 11.626], [5.956, 2.934, 9.92], [9.495, 9.501, 8.782], [7.973, 9.884, 5.242], [5.726, 4.216, 5.642], [7.394, 2.097, 5.51], [3.8, 10.243, 7.471], [10.195, 2.047, 10.89], [7.485, 3.846, 7.559], [7.614, 6.003, 9.43], [7.238, 3.66, 5.946], [0.405, 1.994, 6.726], [1.306, 3.566, 9.636], [9.157, 6.755, 15.068], [1.698, 5.361, 7.712], [4.368, 10.261, 12.953], [2.68, 9.256, 8.093], [3.716, 3.949, 10.47], [2.139, 9.753, 11.199], [6.58, 4.822, 11.507], [7.784, 0.582, 7.572], [1.443, 4.853, 6.182], [3.001, 4.612, 5.671], [1.829, 4.314, 12.13], [8.394, 4.509, 5.168], [8.338, 4.94, 8.417], [3.43, 1.327, 7.366], [1.965, 6.646, 8.652], [0.536, 7.417, 8.709], [6.705, 9.22, 11.156], [4.382, 4.26, 7.97], [9.25, 4.114, 9.482], [0.031, 8.687, 7.838], [7.431, 8.528, 7.414], [2.353, 9.718, 9.614], [3.161, 0.294, 11.938], [5.507, 10.053, 11.839], [0.649, 3.451, 6.089], [0.347, 5.81, 5.379], [6.861, 9.742, 9.64], [4.195, 2.248, 6.279], [9.213, 5.822, 5.694], [9.158, 5.789, 7.321], [6.285, 3.204, 11.517], [9.852, 1.128, 5.846], [0.488, 7.024, 13.16], [0.173, 1.222, 12.208], [8.248, 0.815, 6.018], [3.086, 7.684, 8.033], [8.273, 8.459, 5.999], [10.147, 2.132, 8.121], [2.79, 7.929, 13.328], [4.527, 3.266, 9.262], [3.798, 1.894, 8.838], [7.862, 0.768, 12.715], [2.476, 8.277, 11.772], [3.08, 6.433, 13.855], [9.352, 0.747, 21.212], [5.429, 9.583, 21.913], [8.202, 2.13, 15.467], [4.155, 2.441, 23.11], [5.628, 5.904, 21.6], [7.86, 0.007, 17.046], [9.613, 5.519, 18.875], [3.262, 4.729, 19.169], [7.733, 4.592, 14.005], [8.097, 4.756, 16.943], [10.308, 4.368, 14.764], [3.048, 7.466, 22.857], [4.541, 7.446, 16.297], [1.26, 4.117, 21.417], [5.522, 2.371, 21.57], [7.982, 0.704, 22.748], [0.591, 6.113, 21.4], [5.737, 9.734, 15.976], [4.084, 0.721, 14.215], [9.857, 9.634, 17.134], [2.808, 4.12, 22.72], [3.609, 9.421, 23.305], [9.203, 3.641, 20.942], [7.348, 6.671, 20.507], [0.19, 2.315, 21.677], [4.398, 2.179, 17.628], [6.228, 7.852, 22.402], [7.077, 5.691, 23.098], [4.015, 4.024, 21.074], [6.543, 4.089, 21.193], [0.084, 1.047, 17.103], [8.942, 9.225, 22.71], [1.354, 8.061, 21.947], [9.993, 5.491, 16.617], [2.838, 2.66, 18.905], [7.258, 0.354, 19.098], [9.432, 3.439, 18.886], [8.203, 7.325, 22.272], [0.846, 9.79, 19.327], [9.351, 2.374, 23.23], [9.727, 7.583, 20.678], [1.677, 2.45, 23.282], [1.779, 5.875, 23.161], [1.332, 0.458, 21.742], [4.389, 4.147, 17.443], [8.492, 7.264, 18.972], [5.447, 5.003, 15.252], [2.624, 4.063, 14.876], [10.44, 9.554, 21.149], [4.082, 7.494, 21.199], [5.794, 2.054, 16.098], [1.548, 1.006, 18.437], [6.366, 10.261, 23.488], [6.973, 3.845, 15.643], [6.027, 9.155, 19.828], [5.496, 1.361, 18.972], [0.369, 2.193, 19.576], [3.708, 5.504, 15.869], [1.255, 5.283, 13.796], [4.939, 5.885, 19.46], [8.114, 4.017, 22.595], [0.117, 3.682, 17.209], [6.646, 0.642, 21.184], [1.938, 6.121, 19.928], [1.368, 9.302, 16.864], [6.876, 2.456, 23.078], [9.507, 5.75, 22.608], [4.032, 0.644, 21.234], [4.233, 5.732, 23.119], [5.057, 7.774, 18.815], [2.908, 0.84, 22.881], [3.534, 8.817, 18.285], [10.315, 2.286, 15.264], [1.671, 7.733, 18.364], [1.844, 8.801, 14.36], [9.741, 9.27, 15.182], [5.128, 2.915, 12.559], [8.737, 9.344, 19.096], [4.177, 8.778, 13.632], [6.745, 7.481, 14.355], [6.846, 7.603, 17.564], [3.349, 9.574, 15.94], [6.92, 0.401, 13.97], [6.955, 0.739, 15.693], [6.175, 8.011, 15.91], [0.233, 7.897, 14.695], [8.021, 2.123, 18.82], [1.083, 6.561, 15.676], [2.987, 0.982, 16.919], [7.991, 6.294, 13.844], [1.148, 1.905, 13.304], [2.716, 5.963, 17.605], [3.261, 2.592, 13.381], [9.968, 7.566, 17.542]]}, "notes_on_the_results": {"known_limit": "Where our DFT code holds a lanthanide's 4f shell in the core, it uses pslibrary's PAW files with an added f projector. That projector was set by agreement with VASP, so a repeat in VASP isn't wholly independent. "}, "run_times": ["melt and quench of 2 cells with the learned potential PET-MAD, 64 runs (166 atoms): 2,345 to 5,804 s each on 4 vCPUs (AMD EPYC, Intel Xeon).", "r²SCAN relaxation in our DFT code, 127 runs (166 atoms): 104 to 1,293 s each on 16 vCPUs (AMD EPYC, Intel Xeon).", "HSE06 single point in our DFT code, 4 runs (166 atoms): 643 to 992 s each on 16 vCPUs (AMD EPYC)."]}